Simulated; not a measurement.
{"material": "amorphous Ta₀.₈Y₀.₂O₂.₃ on monolayer WS₂", "family": "amorphous insulators on monolayer channels", "design": {"channel": "WS2", "host": "Ta", "guest": "Y", "share": 0.2, "nitrogen": 0}, "what": "one periodic stack of amorphous Ta₀.₈Y₀.₂O₂.₃ and monolayer WS₂, with two interfaces", "formula": "Ta27W12Y7H8O82S24", "method": "A stack is periodic, with one perfect trigonal prismatic sheet of 12 formula units between the two faces of a film of the insulator. The film was melted and quenched alone by the learned potential PET-MAD, with every mass set to 25 u, and four hydrogens on each face, which extra anions balance (two H₂O in an oxide). Restraints kept it within 21 Å, the anions apart, and each hydrogen on an anion near its face. That potential, with D3's dispersion, laid the sheet on the film and set the stack's height. Then r²SCAN+rVV10 relaxed its atoms for up to about eight steps at Γ, and r²SCAN at one other k-point lined up the sheet and the film's middle by the potentials at their atoms. The insulator's edges are medians over 6 cells of the glass alone, which PET-MAD quenched and r²SCAN relaxed. They are from PBE0 with 1/ε∞ of exact exchange, in one snapshot of PET-MAD's zero-point and 300 K vibrations. The sheet is cut from the 2H crystal, as r²SCAN+rVV10 relaxes that. Its edges are the free sheet's in HSE06, each moved as spin–orbit coupling moves r²SCAN's. The code is our DFT code, but for the crystal, the spin–orbit shifts and the glass's ε∞, which are VASP's.", "check_against_measurements": {"summary": "This method failed its check, against 20 barriers for holes by photoemission on MoS₂ and WS₂ of one or more layers. A change of insulator was 1.31 eV off (root mean square), where 0.5 was allowed and predicting no change gives 1.28. The values were 1.0 eV off, and the worst, one each of TiO₂ and ZnO, 2.5 eV. Three changes of channel on silica were 0.95 eV off, against 0.57. Six conduction edges by internal photoemission were from 0.4 eV too low to 1.4 eV too high. These figures are from before hydrogen was tethered to the anions in the melt. The channel's gap, which the barrier for electrons subtracts, is unchecked, as are the density, the permittivity and the bonds.", "properties": {}}, "caveats": ["The barriers rest on the dipoles of the film's faces, which the potential and the assumed amount of hydrogen set, and the standard errors leave that out. The potential feels no long-range field, and nothing keeps a film unpolarised. So a stack's barriers are for the film's middle, between faces whose own can differ by 2 eV. An insulator that is grown on a sheet may meet it quite differently, and its screening of the sheet's gap isn't included.", "A stack has a gap if r²SCAN gives it over 0.3 eV at its one k-point. The others are averaged in, and the mean is unsound if they are the majority.", "By our own rule, a cell is partly crystallised if its cations' strongest Bragg peak is over half a perfect crystal's. Glassy ones have 0.15 to 0.4 of it, and some lie between.", "The hybrid's gaps of these glasses can miss those of real films by about 2 eV either way. Silica's is 9.9 eV against a measured 8.9 (Afanas'ev and Stesmans, 2000).", "The quick quench leaves defects in some films, such as molecules of water, or silicon with under four anions."], "this_stack": {"electron_barrier_ev": 1.734, "hole_barrier_ev": 1.747, "r2scan_gap_at_one_k_point_ev": 2.488}, "mean_of_all_stacks": {"electron_barrier_ev": 1.006, "hole_barrier_ev": 2.474, "percent_with_a_gap": 100.0}, "partly_crystallised": false, "strongest_bragg_peak_of_the_cations": 0.224, "closest_pair_across_without_hydrogen": {"atoms": "S–O", "angstrom": 2.89}, "hydrogens_on_no_anion": 0, "oxygens_with_two_or_more_hydrogens": 2, "quench_ps": 14.1, "structure_from_learned_potential": {"lattice_angstrom": [[10.97, 0.0, 0.0], [-5.485, 9.5, 0.0], [0.0, 0.0, 26.666]], "sites_fractional": [["W", 0.171, 0.6683, 0.0551], ["S", 0.8373, 0.3332, 0.9982], ["S", 0.8395, 0.3353, 0.1154], ["W", 0.3382, 0.0013, 0.0564], ["S", 0.0031, 0.6676, 0.9975], ["S", 0.0059, 0.6672, 0.1149], ["W", 0.1715, 0.168, 0.0568], ["S", 0.838, 0.8334, 0.0], ["S", 0.8385, 0.8342, 0.1158], ["W", 0.3382, 0.5011, 0.0559], ["S", 0.004, 0.1669, 0.9986], ["S", 0.0056, 0.1694, 0.1155], ["W", 0.5045, 0.8344, 0.0568], ["S", 0.1711, 0.4999, 0.997], ["S", 0.1725, 0.5042, 0.1131], ["W", 0.5045, 0.334, 0.0569], ["S", 0.1709, 0.0012, 0.9981], ["S", 0.1722, 0.0019, 0.115], ["W", 0.6705, 0.6664, 0.0574], ["S", 0.3381, 0.3338, 0.9979], ["S", 0.3377, 0.3358, 0.1151], ["W", 0.8384, 0.0014, 0.0578], ["S", 0.5061, 0.6687, 0.9981], ["S", 0.503, 0.6671, 0.1152], ["W", 0.6709, 0.1677, 0.0574], ["S", 0.3397, 0.8355, 0.9973], ["S", 0.3362, 0.8333, 0.1144], ["W", 0.8378, 0.5008, 0.0567], ["S", 0.5055, 0.1678, 0.9983], ["S", 0.5036, 0.1673, 0.1156], ["W", 0.0058, 0.8341, 0.0571], ["S", 0.6708, 0.5008, 0.9983], ["S", 0.6713, 0.5003, 0.1156], ["W", 0.0048, 0.3347, 0.0563], ["S", 0.6725, 0.0015, 0.9993], ["S", 0.6706, 0.0004, 0.116], ["O", 0.6398, 0.3166, 0.3268], ["O", 0.0517, 0.1814, 0.873], ["O", 0.2745, 0.2327, 0.608], ["Ta", 0.0629, 0.0919, 0.5922], ["O", 0.8393, 0.9814, 0.9041], ["Ta", 0.8349, 0.725, 0.5503], ["Ta", 0.5846, 0.8288, 0.5263], ["O", 0.2531, 0.8106, 0.3567], ["O", 0.9202, 0.8211, 0.4917], ["Ta", 0.6713, 0.4253, 0.7321], ["O", 0.8335, 0.1149, 0.7142], ["O", 0.9289, 0.0285, 0.3152], ["O", 0.8609, 0.559, 0.7264], ["Y", 0.4118, 0.7866, 0.3095], ["O", 0.4256, 0.6139, 0.7663], ["Y", 0.1369, 0.3879, 0.3964], ["O", 0.433, 0.4189, 0.4932], ["O", 0.3276, 0.3874, 0.8324], ["O", 0.0507, 0.0867, 0.6661], ["O", 0.0966, 0.8908, 0.2958], ["Ta", 0.9382, 0.9973, 0.4582], ["O", 0.4412, 0.7116, 0.4757], ["O", 0.0628, 0.1838, 0.758], ["Ta", 0.4551, 0.8675, 0.6249], ["O", 0.7015, 0.2714, 0.7329], ["O", 0.328, 0.0702, 0.371], ["O", 0.2816, 0.3624, 0.7002], ["Ta", 0.1335, 0.4609, 0.2781], ["O", 0.0686, 0.4457, 0.7504], ["O", 0.1987, 0.7369, 0.4494], ["Ta", 0.386, 0.4367, 0.322], ["O", 0.5886, 0.0487, 0.4072], ["O", 0.5095, 0.967, 0.5089], ["Ta", 0.4807, 0.0368, 0.8402], ["O", 0.7521, 0.9486, 0.4891], ["O", 0.1791, 0.0244, 0.5567], ["Y", 0.1615, 0.1135, 0.33], ["O", 0.6021, 0.6582, 0.8494], ["O", 0.5114, 0.9084, 0.885], ["Y", 0.0525, 0.3123, 0.6871], ["Ta", 0.3436, 0.2547, 0.6715], ["Y", 0.7682, 0.6717, 0.3728], ["O", 0.5089, 0.2017, 0.8713], ["O", 0.4937, 0.0214, 0.308], ["Ta", 0.3283, 0.0036, 0.5393], ["Ta", 0.5245, 0.1402, 0.3602], ["O", 0.6274, 0.93, 0.5895], ["O", 0.3155, 0.004, 0.4665], ["O", 0.9494, 0.6856, 0.5971], ["O", 0.9088, 0.9092, 0.5874], ["O", 0.577, 0.3907, 0.7953], ["O", 0.5736, 0.557, 0.3303], ["Ta", 0.0731, 0.726, 0.3188], ["O", 0.1063, 0.537, 0.5531], ["Ta", 0.6092, 0.1393, 0.4741], ["O", 0.9245, 0.3837, 0.2583], ["O", 0.2181, 0.8025, 0.5411], ["Ta", 0.2415, 0.9591, 0.765], ["O", 0.2893, 0.912, 0.8347], ["O", 0.8623, 0.9394, 0.793], ["O", 0.5463, 0.3647, 0.6763], ["O", 0.2972, 0.3302, 0.3803], ["O", 0.1306, 0.3931, 0.2112], ["Ta", 0.7968, 0.0202, 0.3568], ["Ta", 0.2605, 0.6638, 0.5008], ["O", 0.3932, 0.7294, 0.5644], ["O", 0.016, 0.4843, 0.6508], ["O", 0.8054, 0.8808, 0.4022], ["O", 0.0205, 0.4748, 0.3494], ["Ta", 0.0345, 0.5911, 0.7603], ["O", 0.6229, 0.5853, 0.7388], ["O", 0.0913, 0.9978, 0.418], ["O", 0.3441, 0.2748, 0.2869], ["Ta", 0.585, 0.4103, 0.4837], ["O", 0.6566, 0.7137, 0.5506], ["O", 0.2933, 0.5572, 0.3405], ["O", 0.0532, 0.9064, 0.7414], ["Ta", 0.0879, 0.6344, 0.6086], ["O", 0.956, 0.1532, 0.4159], ["O", 0.4718, 0.7119, 0.662], ["O", 0.1158, 0.3042, 0.3121], ["Ta", 0.5, 0.5235, 0.8037], ["Ta", 0.9344, 0.9809, 0.7286], ["O", 0.7706, 0.8378, 0.6953], ["O", 0.5158, 0.2073, 0.5203], ["O", 0.3026, 0.0939, 0.7092], ["O", 0.4823, 0.8813, 0.2273], ["O", 0.2179, 0.0862, 0.8126], ["O", 0.2506, 0.7605, 0.6424], ["O", 0.4591, 0.0532, 0.769], ["O", 0.6335, 0.8792, 0.3291], ["Ta", 0.659, 0.0781, 0.7383], ["Y", 0.6909, 0.8896, 0.8411], ["Y", 0.9995, 0.3128, 0.5246], ["O", 0.8708, 0.5807, 0.3132], ["Ta", 0.8386, 0.3815, 0.3177], ["Ta", 0.1586, 0.2154, 0.8187], ["O", 0.9941, 0.5873, 0.8235], ["O", 0.0288, 0.1253, 0.5147], ["O", 0.4214, 0.0125, 0.6008], ["Ta", 0.199, 0.8945, 0.4135], ["O", 0.5779, 0.2654, 0.4295], ["O", 0.1976, 0.7752, 0.7473], ["O", 0.7929, 0.2441, 0.4938], ["O", 0.0212, 0.2427, 0.599], ["O", 0.3496, 0.5375, 0.2575], ["O", 0.7337, 0.5283, 0.5319], ["O", 0.0102, 0.7488, 0.3862], ["O", 0.1718, 0.6605, 0.2737], ["O", 0.5455, 0.9874, 0.6829], ["O", 0.7976, 0.2005, 0.3427], ["O", 0.6003, 0.8762, 0.76], ["O", 0.1621, 0.4727, 0.4719], ["O", 0.6794, 0.5424, 0.4326], ["Ta", 0.5771, 0.7298, 0.7167], ["O", 0.6692, 0.081, 0.8154], ["H", 0.3533, 0.5037, 0.2244], ["H", 0.5336, 0.8825, 0.1977], ["H", 0.5202, 0.9779, 0.2387], ["H", 0.038, 0.3394, 0.1969], ["H", 0.8551, 0.9334, 0.9316], ["H", 0.9365, 0.0709, 0.8931], ["H", 0.5397, 0.2844, 0.8496], ["H", 0.4347, 0.842, 0.9059]]}, "structure_after_r2scan": {"lattice_angstrom": [[10.97, 0.0, 0.0], [-5.485, 9.5, 0.0], [0.0, 0.0, 26.666]], "sites_fractional": [["W", 0.1568, 0.6934, 0.06], ["S", 0.8231, 0.3597, 0.002], ["S", 0.824, 0.3598, 0.1198], ["W", 0.3238, 0.0268, 0.0608], ["S", 0.9894, 0.6932, 0.0019], ["S", 0.9912, 0.6925, 0.1199], ["W", 0.157, 0.1929, 0.0611], ["S", 0.8237, 0.8576, 0.0039], ["S", 0.8236, 0.8592, 0.1203], ["W", 0.3229, 0.5261, 0.0607], ["S", 0.9901, 0.1926, 0.0023], ["S", 0.9895, 0.1926, 0.1195], ["W", 0.4901, 0.8599, 0.0609], ["S", 0.1568, 0.526, 0.0014], ["S", 0.157, 0.5287, 0.1188], ["W", 0.4902, 0.3595, 0.0611], ["S", 0.1566, 0.0264, 0.0022], ["S", 0.1579, 0.0268, 0.1202], ["W", 0.6561, 0.6915, 0.0615], ["S", 0.3233, 0.3591, 0.002], ["S", 0.3237, 0.36, 0.1198], ["W", 0.8231, 0.0262, 0.0613], ["S", 0.4906, 0.693, 0.0022], ["S", 0.4894, 0.6926, 0.1198], ["W", 0.6568, 0.1931, 0.0611], ["S", 0.3245, 0.8607, 0.0016], ["S", 0.3226, 0.8594, 0.1193], ["W", 0.8236, 0.5263, 0.061], ["S", 0.4906, 0.1934, 0.0021], ["S", 0.49, 0.1928, 0.12], ["W", 0.9915, 0.8596, 0.0616], ["S", 0.6566, 0.5259, 0.0023], ["S", 0.6568, 0.5253, 0.1202], ["W", 0.9903, 0.3601, 0.0607], ["S", 0.657, 0.0266, 0.0022], ["S", 0.6565, 0.0263, 0.12], ["O", 0.6437, 0.3073, 0.3234], ["O", 0.0516, 0.1717, 0.8734], ["O", 0.2809, 0.2357, 0.605], ["Ta", 0.0735, 0.0931, 0.5899], ["O", 0.827, 0.9948, 0.9037], ["Ta", 0.8438, 0.7234, 0.5505], ["Ta", 0.592, 0.8258, 0.5259], ["O", 0.2593, 0.803, 0.3566], ["O", 0.9273, 0.8197, 0.4916], ["Ta", 0.6609, 0.4099, 0.7276], ["O", 0.8403, 0.1097, 0.7124], ["O", 0.9342, 0.0191, 0.3148], ["O", 0.8473, 0.542, 0.7124], ["Y", 0.419, 0.7771, 0.3118], ["O", 0.4286, 0.6099, 0.7638], ["Y", 0.1431, 0.3792, 0.398], ["O", 0.4568, 0.424, 0.4876], ["O", 0.3239, 0.3765, 0.8291], ["O", 0.0789, 0.0909, 0.6662], ["O", 0.1072, 0.8869, 0.2923], ["Ta", 0.945, 0.9939, 0.4579], ["O", 0.4482, 0.7086, 0.4748], ["O", 0.0692, 0.1785, 0.7566], ["Ta", 0.4669, 0.8727, 0.6242], ["O", 0.7001, 0.2608, 0.7332], ["O", 0.3375, 0.0627, 0.3692], ["O", 0.2828, 0.3602, 0.7003], ["Ta", 0.1384, 0.4506, 0.2789], ["O", 0.0481, 0.4294, 0.7516], ["O", 0.205, 0.7348, 0.4497], ["Ta", 0.3913, 0.4273, 0.3225], ["O", 0.5927, 0.0335, 0.4056], ["O", 0.5152, 0.9631, 0.5083], ["Ta", 0.481, 0.0205, 0.8386], ["O", 0.7587, 0.9481, 0.4881], ["O", 0.1907, 0.0257, 0.5541], ["Y", 0.1673, 0.1062, 0.3297], ["O", 0.6036, 0.6458, 0.8461], ["O", 0.5025, 0.8774, 0.8786], ["Y", 0.0565, 0.3117, 0.6883], ["Ta", 0.322, 0.2341, 0.6717], ["Y", 0.7769, 0.6677, 0.3711], ["O", 0.5097, 0.1846, 0.8711], ["O", 0.4997, 0.0091, 0.3057], ["Ta", 0.3415, 0.0056, 0.5377], ["Ta", 0.5354, 0.131, 0.3573], ["O", 0.6374, 0.9319, 0.5878], ["O", 0.3277, 0.0036, 0.4649], ["O", 0.9595, 0.6857, 0.5969], ["O", 0.9218, 0.9095, 0.5881], ["O", 0.5705, 0.378, 0.7919], ["O", 0.5784, 0.5502, 0.331], ["Ta", 0.082, 0.7237, 0.3174], ["O", 0.1168, 0.5369, 0.5545], ["Ta", 0.6194, 0.1305, 0.4708], ["O", 0.93, 0.3736, 0.2585], ["O", 0.2292, 0.8031, 0.5413], ["Ta", 0.2393, 0.9428, 0.7644], ["O", 0.2882, 0.8971, 0.8334], ["O", 0.8736, 0.94, 0.7928], ["O", 0.5278, 0.3394, 0.6756], ["O", 0.3014, 0.3201, 0.3806], ["O", 0.1343, 0.3824, 0.2117], ["Ta", 0.8029, 0.0129, 0.3562], ["Ta", 0.2688, 0.6619, 0.5008], ["O", 0.402, 0.7271, 0.564], ["O", 0.0401, 0.5006, 0.6541], ["O", 0.8132, 0.8759, 0.4028], ["O", 0.0244, 0.4607, 0.3497], ["Ta", 0.0175, 0.5794, 0.7504], ["O", 0.619, 0.5733, 0.7349], ["O", 0.1005, 0.9952, 0.4183], ["O", 0.3496, 0.2662, 0.2872], ["Ta", 0.6034, 0.4052, 0.4813], ["O", 0.6662, 0.7134, 0.5511], ["O", 0.2972, 0.5462, 0.3406], ["O", 0.0508, 0.8919, 0.739], ["Ta", 0.1039, 0.6436, 0.6083], ["O", 0.9619, 0.1465, 0.4139], ["O", 0.4795, 0.7128, 0.6594], ["O", 0.1213, 0.2948, 0.3131], ["Ta", 0.4976, 0.5121, 0.8004], ["Ta", 0.941, 0.976, 0.728], ["O", 0.7769, 0.8344, 0.6947], ["O", 0.5292, 0.2059, 0.517], ["O", 0.3033, 0.079, 0.7103], ["O", 0.4806, 0.8495, 0.2282], ["O", 0.2129, 0.07, 0.8117], ["O", 0.2643, 0.7744, 0.6419], ["O", 0.4593, 0.034, 0.7683], ["O", 0.6411, 0.8672, 0.3293], ["Ta", 0.6674, 0.0731, 0.739], ["Y", 0.6945, 0.8768, 0.8395], ["Y", 0.0042, 0.3133, 0.5265], ["O", 0.8799, 0.575, 0.3122], ["Ta", 0.8443, 0.3753, 0.3173], ["Ta", 0.1568, 0.2014, 0.8187], ["O", 0.9584, 0.5835, 0.8105], ["O", 0.0362, 0.1265, 0.5141], ["O", 0.4357, 0.0194, 0.5991], ["Ta", 0.2085, 0.8925, 0.4128], ["O", 0.5868, 0.2542, 0.4262], ["O", 0.1915, 0.7595, 0.7439], ["O", 0.8041, 0.2419, 0.4896], ["O", 0.0228, 0.2374, 0.6001], ["O", 0.3518, 0.5218, 0.2576], ["O", 0.7463, 0.5288, 0.5302], ["O", 0.019, 0.7487, 0.3839], ["O", 0.1773, 0.65, 0.2748], ["O", 0.5552, 0.985, 0.6823], ["O", 0.7936, 0.1889, 0.3425], ["O", 0.6078, 0.8694, 0.7589], ["O", 0.1687, 0.4689, 0.4729], ["O", 0.7074, 0.5303, 0.4292], ["Ta", 0.5807, 0.7236, 0.7145], ["O", 0.6739, 0.0714, 0.815], ["H", 0.3517, 0.4832, 0.2249], ["H", 0.5239, 0.827, 0.2009], ["H", 0.5297, 0.9508, 0.2329], ["H", 0.0398, 0.3259, 0.199], ["H", 0.8398, 0.9518, 0.9333], ["H", 0.9316, 0.0795, 0.8918], ["H", 0.5443, 0.2692, 0.8503], ["H", 0.4158, 0.798, 0.8902]]}, "definitions": "The barrier for holes is the channel's valence edge less the insulator's, and that for electrons is the insulator's conduction edge less the channel's. By our own rule, the glass's valence edge passes over one filled level for every 20 anions, which in oxides usually puts it 0.2 to 0.7 eV under the highest, and with nitrogen can put it further. Its conduction edge passes over up to as many empty levels that are spread over fewer than ten atoms.", "run_times": ["r²SCAN and HSE06 on the channel in our DFT code, 2 runs (3 to 12 atoms): 22 to 28 s each on 16 vCPUs (AMD EPYC, Intel Xeon).", "melt, quench and vibrations of the glass with PET-MAD, 6 runs (99 atoms): 1,159 to 2,492 s each on 4 vCPUs (AMD EPYC, Intel Xeon).", "r²SCAN relaxation of the glass in our DFT code, 6 runs (99 atoms): 208 to 518 s each on 16 vCPUs (AMD EPYC, Intel Xeon).", "levels of the glass in our DFT code, once with HSE06 and twice with dielectric-dependent PBE0, 6 runs (99 atoms): 199 to 825 s each on 16 vCPUs (AMD EPYC, Intel Xeon).", "melt and quench of the film with PET-MAD, 16 runs (124 atoms): 1,203 to 2,579 s each on 4 vCPUs (AMD EPYC, Intel Xeon).", "relaxation of the sheet on the film with PET-MAD and D3, 16 runs (160 atoms): 367 to 577 s each on 4 vCPUs (AMD EPYC, Intel Xeon).", "r²SCAN+rVV10 relaxation of the stack in our DFT code, 16 runs (160 atoms): 64 to 126 s each on 16 vCPUs (AMD EPYC, Intel Xeon)."]}